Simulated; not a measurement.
{"formula": "SrCuAu", "space_group": "P-6m2", "property": "Bader charges", "method": {"name": "r²SCAN, with Bader's analysis of the density", "program": "our DFT code", "known_error": "In our tests on over 100 crystals, our DFT code's and VASP's mean charges of an element differed by 0.01 e in the median, and by about 0.3 e at most, in perchlorates, where our DFT code's match a calculation with all the electrons."}, "notes": ["A Bader charge is not an oxidation state: in a salt it's usually smaller, and in an alloy it also counts how the atoms share the space.", "Our own script averages the atoms' charges, and gives any maximum of the density on a bond between two like atoms of a non-metal or metalloid to those atoms.", "Electrons between the atoms, as in an electride, count as an atom's unless the density has a maximum there.", "The values leave out spin–orbit coupling."], "structure": {"cell": {"a": 4.451, "c": 4.153}, "sites": [["Sr", "1a", 0, 0, 0], ["Cu", "1d", "1/3", "2/3", 0.5], ["Au", "1f", "2/3", "1/3", 0.5]], "relaxed_in": "r²SCAN", "starting_structure": "a calculated one from the Alexandria database"}, "values": {"mean_charges_e": {"Sr": 1.41, "Cu": -0.3, "Au": -1.11}, "mean_basin_volumes_Å3": {"Sr": 19.3, "Cu": 20.8, "Au": 31.1}}, "ground_state": {"method": "r²SCAN", "program": "our DFT code", "energy_above_hull_meV_per_atom": 63, "magnetic_order": "none"}, "run_times": {"this_property": ["Our DFT code, r²SCAN single point with Bader charges (3 atoms, 3,600 k-points): 20 s on 4 vCPUs (AMD EPYC)."]}}